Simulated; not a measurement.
{"formula": "LiV2(PO4)3", "space_group": "P2_1/c", "property": "electric field gradients and quadrupole couplings", "method": {"name": "r²SCAN+U (U = 1 eV on V)", "program": "dft", "known_error": "In our tests on 74 crystals, none a known magnet or with a U, 83 quadrupole couplings lay typically 10% from the measured ones, but small ones can be far off, and in four salts with nearly degenerate d orbitals Fe's Mössbauer splittings were mostly 1.6 to 3 times too large."}, "notes": ["The gradients are for atoms at rest. Vzz is the tensor's principal value of largest size. A coupling is the size of eQVzz/h, for the isotope's tabulated quadrupole moment Q (Stone, IAEA, INDC(NDS)-0833, 2021). A site's number counts its element's sites in the structure's order.", "The gradients are those of the magnetic state, whose order, uneven filling of the orbitals or slight distortion can give a site a gradient or an asymmetry that the structure's symmetry forbids. Where it makes a site's atoms differ, the largest is given. An NQR line leaves out the hyperfine field of that order, which would split it.", "The remaining notes are on the crystal's structure and ground state.", "A real form can lie above another if it is made at high pressure or temperature. DFT can also misrank two forms, as r²SCAN puts rutile above anatase, and hcp Co above bcc.", "r²SCAN+U can choose the wrong magnetic order, or give one to a crystal that really has none.", "A U can give moments to a compound with one d electron that really has none, as it does the metal SrVO₃, and VO₂, whose ions really pair."], "caution": "The crystal's structure or ground state is in some doubt; see the notes after the results.", "structure": {"cell": {"a": 8.327, "b": 8.551, "c": 14.331, "beta": 125.25}, "sites": [["Li", "4e", 0.0112, 0.2189, 0.3234], ["V", "4e", 0.1422, 0.5395, 0.3847], ["V", "4e", 0.3723, 0.5326, 0.12], ["P", "4e", 0.0358, 0.1131, 0.642], ["P", "4e", 0.25, 0.6181, 0.6466], ["P", "4e", 0.4601, 0.2473, 0.4915], ["O", "4e", 0.0079, 0.2294, 0.1834], ["O", "4e", 0.0811, 0.5104, 0.2324], ["O", "4e", 0.0935, 0.5754, 0.6681], ["O", "4e", 0.162, 0.5642, 0.9674], ["O", "4e", 0.1756, 0.5771, 0.5253], ["O", "4e", 0.1966, 0.1218, 0.6232], ["O", "4e", 0.2601, 0.1722, 0.933], ["O", "4e", 0.279, 0.7053, 0.1678], ["O", "4e", 0.3753, 0.6285, 0.4349], ["O", "4e", 0.4352, 0.5204, 0.7303], ["O", "4e", 0.4814, 0.189, 0.3985], ["O", "4e", 0.4839, 0.1219, 0.5728]], "relaxed_in": "r²SCAN+U (U = 1 eV on V)", "starting_structure": "a measured one from the Crystallography Open Database"}, "values": {"sites": {"Li": {"Vzz_1e21_V_per_m2": -0.142, "asymmetry": 0.54, "isotope": "7Li", "quadrupole_coupling_size_MHz": 0.138, "highest_NQR_line_MHz": 0.072}, "V1": {"Vzz_1e21_V_per_m2": 7.23, "asymmetry": 0.27, "Vzz_axis": "at 17° to its shortest bond (to O)", "isotope": "51V", "quadrupole_coupling_size_MHz": 9.09, "highest_NQR_line_MHz": 1.93}, "V2": {"Vzz_1e21_V_per_m2": 6.31, "asymmetry": 0.23, "Vzz_axis": "towards a neighbouring O", "isotope": "51V", "quadrupole_coupling_size_MHz": 7.93, "highest_NQR_line_MHz": 1.69}, "P1": {"Vzz_1e21_V_per_m2": -2.39, "asymmetry": 0.26}, "P2": {"Vzz_1e21_V_per_m2": 1.32, "asymmetry": 0.52}, "P3": {"Vzz_1e21_V_per_m2": 2.67, "asymmetry": 0.35}, "O1": {"Vzz_1e21_V_per_m2": 9.49, "asymmetry": 0.16, "isotope": "17O", "quadrupole_coupling_size_MHz": 5.87, "highest_NQR_line_MHz": 1.75}, "O2": {"Vzz_1e21_V_per_m2": 9.86, "asymmetry": 0.2, "isotope": "17O", "quadrupole_coupling_size_MHz": 6.1, "highest_NQR_line_MHz": 1.82}, "O3": {"Vzz_1e21_V_per_m2": 9.62, "asymmetry": 0.17, "isotope": "17O", "quadrupole_coupling_size_MHz": 5.95, "highest_NQR_line_MHz": 1.78}, "O4": {"Vzz_1e21_V_per_m2": 10.1, "asymmetry": 0.13, "isotope": "17O", "quadrupole_coupling_size_MHz": 6.25, "highest_NQR_line_MHz": 1.87}, "O5": {"Vzz_1e21_V_per_m2": 10.6, "asymmetry": 0.25, "isotope": "17O", "quadrupole_coupling_size_MHz": 6.59, "highest_NQR_line_MHz": 1.95}, "O6": {"Vzz_1e21_V_per_m2": 9.53, "asymmetry": 0.31, "isotope": "17O", "quadrupole_coupling_size_MHz": 5.9, "highest_NQR_line_MHz": 1.74}, "O7": {"Vzz_1e21_V_per_m2": 9.87, "asymmetry": 0.51, "isotope": "17O", "quadrupole_coupling_size_MHz": 6.11, "highest_NQR_line_MHz": 1.75}, "O8": {"Vzz_1e21_V_per_m2": 9.65, "asymmetry": 0.14, "isotope": "17O", "quadrupole_coupling_size_MHz": 5.97, "highest_NQR_line_MHz": 1.79}, "O9": {"Vzz_1e21_V_per_m2": 9.16, "asymmetry": 0.1, "isotope": "17O", "quadrupole_coupling_size_MHz": 5.67, "highest_NQR_line_MHz": 1.7}, "O10": {"Vzz_1e21_V_per_m2": 9.55, "asymmetry": 0.07, "isotope": "17O", "quadrupole_coupling_size_MHz": 5.91, "highest_NQR_line_MHz": 1.77}, "O11": {"Vzz_1e21_V_per_m2": 9.62, "asymmetry": 0.29, "isotope": "17O", "quadrupole_coupling_size_MHz": 5.96, "highest_NQR_line_MHz": 1.76}, "O12": {"Vzz_1e21_V_per_m2": 10.3, "asymmetry": 0.28, "isotope": "17O", "quadrupole_coupling_size_MHz": 6.4, "highest_NQR_line_MHz": 1.89}}}, "ground_state": {"method": "r²SCAN+U", "program": "dft", "energy_above_hull_meV_per_atom": 7, "magnetic_order": "ferromagnetic"}, "notes_on_the_results": {"notes": ["By Löwdin's projections, V1's d orbitals hold 3.05 electrons, and dxy + dx²−y² − (dxz + dyz)/2 − dz² is +0.59, with z along the axis of Vzz; V2's d orbitals hold 3.02 electrons, and dxy + dx²−y² − (dxz + dyz)/2 − dz² is +0.59, with z along the axis of Vzz. These counts move charge from anions to cations, so they compare only between sites with like neighbours, and to about 0.03 electron. A positive imbalance makes Vzz more positive, but uneven p orbitals, which aren't counted, often outweigh it.", "The remaining notes are on the crystal's structure and ground state.", "Another structure of this formula, one from the Materials Project in space group R-3c, lies 6 meV per atom below the crystal.", "The electrons with a U may settle in several states, and this is the lowest that a search found in this cell."]}, "run_times": {"this_property": ["r²SCAN+U single point with electric field gradients (72 atoms, 64 k-points, spin-polarised): 2.8 min on 16 vCPUs (AMD EPYC).", "r²SCAN+U single point (72 atoms, 64 k-points, spin-polarised): 4.8 min on 16 vCPUs (AMD EPYC).", "Together these used 2.0 vCPU-hours."]}}